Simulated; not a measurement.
{"material": "amorphous Zr₄₁Ti₂₅La₂₃Sr₁₁ oxide", "nominal_atomic_percent": {"La": 8.29, "O": 63.96, "Sr": 3.96, "Ti": 9.01, "Zr": 14.77}, "how_its_cells_were_made": "The learned potential PET-MAD-S 1.6 cooled 6 melts of about 99 atoms (starting temperature 3800 to 4400 K) at 84 to 98 K/ps, with its pressure corrected to DFT's, to 45% of their starting temperature, and then to 300 K in a few ps. VASP, in r²SCAN+rVV10 without spin, then relaxed each glass's atoms and volume at 0 K. Springs kept the hot anions from pairing. So fast a quench leaves more disorder than a real glass has, and the composition may really crystallise or unmix.", "cells": 6, "density": {"method": "The volume that VASP's r²SCAN+rVV10 gave after the learned potential's quench.", "known_error": "It was 4% from the measured density (root mean square) in 45 oxide glasses and dense films.", "g_per_cm3": 5.14}, "thermal_conductivity": {"method": "Calculated by the harmonic theory of Allen and Feldman, in r²SCAN+rVV10 without spin, by our plane-wave PAW DFT code. That relaxed each cell's atoms again at its volume, to 0.003 eV/Å, and found its force constants by perturbation theory, at 500 eV and Γ. They were interpolated to 4×4×4 wavevectors, with the long-ranged forces of the Born charges. A mode's diffusivity sums its couplings to the others by the heat flux, and we gave that sum's delta function a Gaussian's standard deviation of 1 to 1.1 meV, which is four spacings of the lower half of the modes. The modes have Bose–Einstein statistics, and the structure is frozen at every temperature. Anharmonicity, the long free paths of sound waves, any electrons' heat and a film's interfaces are left out.", "known_error": "It usually reads low, and it failed its check on films. For about 55 bulk oxide glasses at room temperature, it gave a median 0.8 of the measured value, and 0.65 to 1.1 for eight in ten. About a quarter of those were measured as diffusivities, which we multiplied by our own heat capacities. For 19 oxide and nitride films the median was 0.8 too, but that range was 0.5 to 1.6, and it predicted the changes between one laboratory's films no better than assuming none. In–Zn and In–Ga–Zn oxides read 0.45 to 0.75, and no oxide of Hf or Zr could be checked. Other temperatures are nearly unchecked, and the cold values can be much lower still, as Si₃N₄'s was at 100 K.", "numerical_tests": "In tests on three to fourteen oxide cells each, other k-points, a higher cutoff or HSE06 moved the value at 300 K by under 2%. Twice the atoms moved Al₂O₃'s by 2%, and SiO₂'s by −1 ± 8%. VASP's force constants, with our own sum, agreed within 3% in two cells.", "cautions": ["Some of these results are doubtful; see the notes after them."], "at_300_k_w_per_m_k": 0.836, "its_standard_error_over_the_cells": 0.01, "by_cell_at_300_k_w_per_m_k": {"1": 0.872, "2": 0.831, "3": 0.811, "4": 0.81, "5": 0.841, "6": 0.849}, "thermal_diffusivity_at_300_k_mm2_per_s": 0.36, "by_temperature_w_per_m_k": {"100 K": 0.419, "150 K": 0.581, "200 K": 0.697, "250 K": 0.778, "300 K": 0.836, "400 K": 0.907, "500 K": 0.946, "600 K": 0.969}, "notes_on_the_results": {"cautions": ["In cell 5, the Bragg reflections are near or over our limit for a glass, so there may be some crystalline order.", "In cell 4, some interpolated modes away from Γ are imaginary, and are left out."]}}, "minimum_thermal_conductivity": {"method": "Cahill and Pohl's formula, for comparison, with the speeds of sound from Voigt's averages of VASP's r²SCAN+rVV10 elastic constants. For those a learned potential proposed how the ions follow a strain.", "known_error": "For about 75 oxides and nitrides, the value at 300 K was a median 1.0 times the measured one, and 0.7 to 1.6 for eight in ten. Such cells' Young's moduli average about a fifth under the measured ones, so the speeds are probably a tenth low.", "longitudinal_and_transverse_speeds_km_per_s": [5.38, 2.79], "at_300_k_w_per_m_k": 0.94, "at_high_temperature_w_per_m_k": 1.1}, "thermodynamics": {"method": "Our harmonic sums over the same r²SCAN+rVV10 modes of our DFT code, at constant volume.", "known_error": "They weren't checked against measurements. They leave out anharmonicity, expansion, the glass transition and the configurational entropy.", "heat_capacity_j_per_g_k": {"100 K": 0.192, "150 K": 0.289, "200 K": 0.362, "250 K": 0.414, "300 K": 0.452, "400 K": 0.499, "500 K": 0.525, "600 K": 0.541}, "vibrational_entropy_at_300_k_j_per_k_and_mole_of_atoms": 20.8, "zero_point_energy_mev_per_atom": 64.4}, "vibrations": {"method": "Our sums over the same harmonic r²SCAN+rVV10 modes and Allen–Feldman diffusivities of our DFT code, with the cells pooled. A participation ratio is 1 where all atoms share a mode's energy equally.", "known_error": "They weren't checked against measurements. In four cells of various glasses, VASP's wavenumbers agreed within about 5 cm⁻¹ (root mean square). So small a cell describes the lowest band poorly, and overstates a localised mode's participation ratio.", "columns": ["per cent of the modes", "their mean diffusivity in mm²/s", "per cent of the conductivity at 300 K", "their mean participation ratio at Γ", "per cent of the infrared intensity at Γ, by the Born charges of every cell"], "by_wavenumber_per_cm": {"0 to 50": [1.7, 0.882, 5.4, 0.13, 0.2], "50 to 100": [7.8, 0.519, 14.2, 0.22, 1.1], "100 to 150": [9.9, 0.43, 14.8, 0.3, 2.4], "150 to 200": [9.5, 0.372, 12.0, 0.4, 4.5], "200 to 250": [9.4, 0.328, 10.0, 0.44, 7.1], "250 to 300": [9.0, 0.313, 8.8, 0.43, 9.7], "300 to 350": [8.3, 0.309, 7.5, 0.4, 11.5], "350 to 400": [7.5, 0.299, 6.2, 0.37, 11.4], "400 to 450": [7.4, 0.277, 5.3, 0.36, 10.6], "450 to 500": [6.6, 0.274, 4.3, 0.32, 10.2], "500 to 550": [5.3, 0.281, 3.3, 0.28, 9.5], "550 to 600": [4.2, 0.324, 2.7, 0.28, 6.2], "600 to 650": [3.4, 0.298, 1.8, 0.26, 5.4], "650 to 700": [2.9, 0.34, 1.6, 0.24, 3.8], "700 to 750": [2.8, 0.31, 1.3, 0.23, 3.1], "750 to 800": [2.4, 0.222, 0.7, 0.16, 1.4], "800 to 850": [1.6, 0.123, 0.2, 0.09, 1.3], "850 to 900": [0.2, 0.136, 0.0, 0.03, 0.3], "900 to 950": [0.1, 0.008, 0.0, 0.02, 0.1]}}, "dielectric_response": {"method": "Perturbation theory in r²SCAN+rVV10 by our DFT code, on a shifted 2×2×2 mesh, with the ions' part from the harmonic modes at Γ. One soft mode can dominate that part in a cell, so these are medians over every cell.", "known_error": "These weren't themselves checked against measurements. In 356 oxide cells both constants were a median 2% above those of a method in VASP, whose static constant erred by about 25% against measured oxides. That one was 1.6 to 1.8 times too high for five of nine films with much La or Zr, and only 0.4 to 0.6 of the four highest measured constants, those of Nb₂O₅, SrTa₂O₆, LaLuO₃ and a bismuth borate.", "electronic_dielectric_constant": 4.4, "static_dielectric_constant": 22.0, "mean_born_charges_e": {"La": 4.27, "O": -2.5, "Sr": 2.62, "Ti": 4.45, "Zr": 5.07}}, "run_times": ["r²SCAN+rVV10 relaxation, perturbation theory with a field and Allen–Feldman sums in our DFT code, 6 runs (97 to 100 atoms): 517 to 707 s each on 16 vCPUs (AMD EPYC)."]}